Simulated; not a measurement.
{"material": "amorphous SiO₂/largely crystalline HfO₂ with an oxide layer of 75% P and 25% Po", "family": "dipole layers between amorphous silica and largely crystalline hafnia", "design": {"dopant": "P", "codopant": "Po", "share": 25}, "added_cations_1e14_per_cm2": {"P": 5.44, "Po": 1.81}, "method": "Learned potentials made this structure. NEP89 quenched the two films, and PET-MAD relaxed them, and then, with every mass set to 25 u, melted the middle of the stack at 5000 K, held it at 3200 K for 4.5 ps, cooled it to 1400 K in 9 ps and then to 100 K, and relaxed it. r²SCAN at 500 eV (PAW, Γ point, dipole correction) then relaxed it for up to 12 steps, towards 0.12 eV/Å. Atoms tagged 0 stayed where the potentials put them, and those tagged 2 moved as one body. The undoped stacks' and crystalline oxides' values were calculated beforehand in the DFT code, with the same PAW files. A threshold shift is the vacuum step of a blank, which is the same stack with a layer of HfO₂, less this stack's. In trials with P alone, no chain of bonds joined the silica to the hafnia in 3 of 16 cells. The shift of such a cell is that of two separate faces with the oxide between them, and not of a bonded gate stack.", "check_against_measurements": "This method missed its check: for six elements, differences between mean shifts were 0.32 V off, where 0.25 was allowed and predicting no change gives 0.44. That supports a large change's direction, and not its size. The other quantities are unchecked. No measured shift was compared for P. No measured shift was compared for Po.", "limits": "There is no silicon channel, gate metal or fixed charge, and the layer was put at the interface by hand. The potentials have no explicit long-range electrostatics. PET-MAD's energies favour large dipoles more than r²SCAN's do, so it probably exaggerates differences between layers. The slab's free faces can set its gap. The melt's height is fixed by an assumed volume for each oxide, which the added thickness mostly repeats.", "note": "This is one small glass. Its step scatters from glass to glass by 0.6 to 1.2 V, depending on the layer, so only the mean of many is a prediction. A state's shares are as the DFT code divides it among the atoms, and another division would give other shares.", "zero_of_the_shifts": "The blank only adds HfO₂ to HfO₂, which should shift nothing, yet its vacuum step lies 0.26 ± 0.05 V from that of the stack with no layer, for an unknown cause. So the zero of these shifts is unsure by about that much, and those from the blank were mostly more negative than the measured ones.", "threshold_shift_of_all_cells_V": {"mean": -1.216, "standard_error": 0.086, "cells": 121, "mean_from_the_stack_with_no_layer": -0.967}, "r2SCAN": {"vacuum_step_hafnia_less_silica_eV": -0.597, "slab_gap_eV": 2.793, "highest_filled_state_shares": {"Si": 0.0, "O": 0.95, "Hf": 0.05, "P": 0.0, "Po": 0.0}, "lowest_empty_state_shares": {"Si": 0.02, "O": 0.51, "Hf": 0.0, "P": 0.03, "Po": 0.43}, "threshold_shift_V": -1.198, "largest_force_left_eV_per_angstrom": 1.1, "dopants": {"P": {"effective_coordination_number": 3.91, "oxygen_bond_angstrom": 1.539, "share_of_its_oxygens_on_Si": 0.13, "share_of_its_oxygens_on_Hf": 0.52}, "Po": {"effective_coordination_number": 4.76, "oxygen_bond_angstrom": 2.12, "share_of_its_oxygens_on_Si": 0.3, "share_of_its_oxygens_on_Hf": 0.0}}, "Si_O_Si_bridges": 45, "oxygens_on_one_Si": 6, "O_O_bonds": 0}, "structure_from_the_learned_potentials": {"cell_angstrom": [10.5, 10.5, 30.0], "elements": "Si O O Si O O Si O O O O O O O O O O O Si Si O Si O O O O Si Si O O Si O O Si Si O Si O Si Si O O O O Si Si O O O O O O O Si Si O O O Si Si Si O O Si O O O Si O O O Si O O O O Hf O O O O Hf O O O O Hf O O O O O O Hf O Hf O O Hf O O O O Hf Hf Hf Hf Hf O Hf Hf Hf Hf O Hf Hf Hf O Hf O O O O Hf O Hf O O O O O O O O O O Hf O O Hf O Hf O O O O O O O O O O O O O P P O Po O Po O P P O O O O O P P", "tags": "001001101000110110010000100110111011001001111000011011011100100101110101111211211112112222121222212212221121211121221122111221112212122211222112111111111111111111111111111", "positions_angstrom": [[9.808, 4.388, 6.043], [6.827, 3.411, 7.837], [9.612, 6.586, 12.334], [0.954, 9.727, 6.491], [6.502, 7.398, 5.495], [4.86, 6.761, 9.946], [2.977, 4.486, 9.195], [2.878, 5.903, 8.399], [8.656, 7.448, 9.859], [0.759, 0.532, 5.505], [5.803, 4.938, 6.047], [9.678, 7.114, 7.499], [5.198, 5.698, 12.323], [3.553, 1.742, 11.57], [9.866, 4.404, 7.658], [2.95, 8.313, 9.224], [9.099, 1.595, 12.024], [4.779, 7.23, 7.332], [6.358, 0.833, 6.479], [9.205, 0.984, 13.522], [8.28, 4.0, 5.649], [10.03, 7.358, 5.936], [0.396, 3.266, 5.551], [7.738, 0.859, 7.378], [6.402, 4.431, 10.314], [0.888, 8.255, 5.81], [6.811, 3.658, 6.241], [9.936, 6.877, 10.734], [2.406, 9.827, 11.29], [4.859, 0.7, 7.195], [10.497, 4.189, 9.125], [3.027, 7.312, 11.716], [5.718, 3.084, 12.44], [3.263, 0.778, 7.629], [5.841, 3.362, 9.186], [3.232, 4.851, 10.77], [3.914, 7.117, 8.675], [10.159, 9.804, 7.513], [5.202, 1.76, 11.631], [6.037, 6.415, 6.69], [4.265, 3.652, 8.656], [7.99, 3.544, 15.368], [5.76, 1.967, 10.065], [1.563, 3.739, 9.02], [4.09, 6.148, 11.259], [0.844, 1.93, 6.356], [7.196, 6.24, 7.849], [6.655, 10.052, 5.498], [10.175, 5.834, 5.369], [0.982, 1.411, 10.813], [10.449, 5.549, 10.0], [2.39, 1.992, 6.919], [0.663, 7.96, 10.722], [2.498, 0.868, 10.723], [7.415, 8.677, 5.892], [10.136, 10.161, 13.395], [9.664, 3.113, 9.986], [3.081, 0.857, 9.219], [9.21, 0.554, 8.025], [8.287, 7.394, 8.267], [9.887, 1.647, 10.628], [6.299, 2.237, 5.634], [8.869, 8.301, 5.248], [2.247, 8.34, 10.692], [10.222, 1.77, 7.555], [7.644, 4.967, 12.725], [1.96, 2.042, 15.51], [6.287, 4.518, 11.962], [7.6, 8.695, 7.534], [9.191, 0.552, 9.636], [2.43, 9.941, 7.159], [8.907, 5.62, 13.489], [6.152, 7.87, 20.354], [10.223, 8.381, 15.423], [6.245, 0.318, 21.183], [6.246, 9.032, 24.741], [2.731, 9.572, 19.07], [2.882, 0.162, 20.996], [2.748, 9.035, 24.743], [6.436, 2.775, 21.022], [9.72, 0.248, 20.911], [0.844, 1.701, 17.257], [5.662, 4.634, 17.468], [4.492, 6.629, 22.739], [9.319, 7.95, 20.135], [0.87, 3.044, 18.91], [4.49, 2.632, 24.315], [9.744, 6.593, 24.7], [0.994, 9.354, 22.93], [2.744, 3.78, 24.752], [7.988, 5.373, 19.198], [6.242, 1.339, 24.686], [3.446, 8.277, 17.601], [2.744, 10.469, 23.209], [0.986, 1.384, 22.73], [6.246, 10.47, 23.213], [4.49, 1.379, 22.729], [7.748, 0.854, 14.174], [9.745, 10.473, 23.216], [9.746, 9.037, 24.747], [9.726, 5.6, 21.14], [4.495, 9.352, 22.924], [7.994, 1.383, 22.733], [4.496, 7.886, 24.319], [9.728, 4.227, 19.583], [7.951, 1.4, 20.608], [0.992, 2.631, 24.32], [9.416, 9.261, 18.483], [6.239, 3.78, 24.742], [0.804, 7.102, 20.463], [7.763, 6.755, 20.645], [6.475, 3.881, 19.307], [7.997, 7.886, 24.32], [3.087, 4.291, 17.437], [6.242, 5.22, 23.219], [2.743, 5.221, 23.225], [4.487, 6.86, 20.669], [2.787, 8.005, 20.434], [0.995, 7.888, 24.325], [9.742, 1.341, 24.69], [2.586, 2.724, 20.924], [2.804, 5.494, 21.122], [0.908, 5.59, 19.233], [9.744, 5.223, 23.226], [7.998, 6.632, 22.738], [4.645, 1.595, 20.646], [4.466, 3.374, 19.573], [6.1, 5.391, 21.011], [7.995, 4.106, 22.933], [7.998, 9.354, 22.927], [0.834, 8.647, 18.943], [2.744, 6.592, 24.696], [9.938, 0.343, 17.416], [2.74, 1.338, 24.681], [0.993, 4.107, 22.938], [6.247, 6.59, 24.69], [2.618, 4.216, 19.556], [6.225, 10.388, 16.853], [4.49, 4.103, 22.927], [7.992, 2.634, 24.32], [9.742, 3.782, 24.752], [0.95, 1.598, 20.662], [1.559, 0.717, 18.95], [0.99, 6.634, 22.742], [8.605, 7.956, 17.079], [4.798, 10.277, 19.017], [6.062, 1.711, 18.722], [2.232, 7.679, 15.463], [4.595, 8.521, 15.308], [9.954, 2.067, 14.481], [10.295, 3.388, 16.477], [9.943, 4.512, 14.109], [5.648, 0.417, 12.405], [2.395, 10.362, 14.269], [4.165, 6.293, 16.315], [4.278, 5.233, 17.47], [2.856, 0.807, 15.46], [2.506, 0.149, 16.81], [1.097, 8.796, 13.947], [8.614, 6.533, 14.853], [6.014, 10.328, 14.472], [7.52, 10.255, 18.99], [8.716, 7.943, 15.534], [6.147, 0.232, 18.303], [4.307, 1.144, 15.165], [9.83, 2.846, 21.012], [8.254, 2.848, 19.085], [4.085, 5.942, 18.865], [7.712, 8.795, 14.841], [3.606, 7.81, 16.167], [9.437, 3.396, 15.195]]}, "structure_after_r2SCAN": {"cell_angstrom": [10.5, 10.5, 30.0], "elements": "Si O O Si O O Si O O O O O O O O O O O Si Si O Si O O O O Si Si O O Si O O Si Si O Si O Si Si O O O O Si Si O O O O O O O Si Si O O O Si Si Si O O Si O O O Si O O O Si O O O O Hf O O O O Hf O O O O Hf O O O O O O Hf O Hf O O Hf O O O O Hf Hf Hf Hf Hf O Hf Hf Hf Hf O Hf Hf Hf O Hf O O O O Hf O Hf O O O O O O O O O O Hf O O Hf O Hf O O O O O O O O O O O O O P P O Po O Po O P P O O O O O P P", "tags": "001001101000110110010000100110111011001001111000011011011100100101110101111211211112112222121222212212221121211121221122111221112212122211222112111111111111111111111111111", "positions_angstrom": [[9.808, 4.388, 6.043], [6.827, 3.411, 7.837], [9.611, 6.637, 12.262], [0.954, 9.727, 6.491], [6.502, 7.398, 5.495], [4.832, 6.764, 9.96], [2.973, 4.481, 9.18], [2.878, 5.903, 8.399], [8.642, 7.459, 9.848], [0.759, 0.532, 5.505], [5.803, 4.938, 6.047], [9.678, 7.114, 7.499], [5.129, 5.644, 12.322], [3.6, 1.72, 11.534], [9.866, 4.404, 7.658], [2.954, 8.33, 9.163], [9.146, 1.689, 12.027], [4.779, 7.23, 7.332], [6.358, 0.833, 6.479], [9.212, 1.028, 13.51], [8.28, 4.0, 5.649], [10.03, 7.358, 5.936], [0.396, 3.266, 5.551], [7.738, 0.859, 7.378], [6.35, 4.467, 10.259], [0.888, 8.255, 5.81], [6.811, 3.658, 6.241], [9.938, 6.895, 10.677], [2.371, 9.833, 11.222], [4.859, 0.7, 7.195], [10.511, 4.2, 9.112], [2.97, 7.322, 11.662], [5.76, 3.026, 12.34], [3.263, 0.778, 7.629], [5.835, 3.385, 9.144], [3.192, 4.847, 10.756], [3.914, 7.117, 8.675], [10.159, 9.804, 7.513], [5.256, 1.721, 11.483], [6.037, 6.415, 6.69], [4.265, 3.652, 8.656], [7.945, 3.63, 15.234], [5.782, 1.967, 9.932], [1.566, 3.732, 8.985], [4.043, 6.141, 11.259], [0.844, 1.93, 6.356], [7.196, 6.24, 7.849], [6.655, 10.052, 5.498], [10.175, 5.834, 5.369], [1.005, 1.462, 10.808], [10.482, 5.575, 9.963], [2.39, 1.992, 6.919], [0.649, 7.996, 10.641], [2.504, 0.888, 10.707], [7.415, 8.677, 5.892], [10.245, 10.298, 13.37], [9.671, 3.139, 9.971], [3.079, 0.865, 9.206], [9.21, 0.554, 8.025], [8.287, 7.394, 8.267], [9.908, 1.683, 10.625], [6.299, 2.237, 5.634], [8.869, 8.301, 5.248], [2.238, 8.357, 10.606], [10.222, 1.77, 7.555], [7.62, 4.992, 12.564], [2.087, 2.019, 14.849], [6.238, 4.5, 11.901], [7.6, 8.695, 7.534], [9.218, 0.573, 9.64], [2.43, 9.941, 7.159], [8.838, 5.662, 13.355], [6.389, 7.761, 19.425], [10.324, 8.046, 14.994], [6.395, 0.277, 20.339], [6.395, 8.921, 23.863], [2.848, 9.472, 18.298], [2.941, 0.094, 20.086], [2.897, 8.923, 23.865], [6.601, 2.688, 19.986], [9.823, 0.026, 20.004], [0.802, 1.582, 16.484], [5.797, 4.645, 16.54], [4.641, 6.518, 21.86], [9.61, 7.817, 19.431], [1.21, 2.792, 18.138], [4.64, 2.52, 23.436], [9.893, 6.482, 23.821], [1.143, 9.242, 22.051], [2.893, 3.669, 23.874], [8.19, 5.198, 18.266], [6.391, 1.227, 23.807], [3.817, 8.342, 16.798], [2.894, 10.358, 22.331], [1.136, 1.272, 21.852], [6.395, 10.358, 22.334], [4.639, 1.267, 21.851], [7.727, 0.943, 14.074], [9.894, 10.362, 22.337], [9.895, 8.925, 23.869], [9.902, 5.396, 20.227], [4.644, 9.24, 22.045], [8.144, 1.271, 21.855], [4.645, 7.774, 23.441], [9.922, 4.07, 18.612], [8.131, 1.343, 19.771], [1.141, 2.52, 23.441], [9.89, 9.448, 18.089], [6.388, 3.669, 23.864], [1.064, 6.848, 19.618], [7.994, 6.61, 19.719], [6.69, 3.686, 18.197], [8.146, 7.774, 23.442], [3.237, 4.213, 16.542], [6.392, 5.109, 22.34], [2.892, 5.109, 22.347], [4.754, 6.759, 19.796], [3.058, 7.919, 19.602], [1.144, 7.776, 23.446], [9.891, 1.23, 23.812], [2.838, 2.612, 20.087], [2.898, 5.414, 20.23], [1.098, 5.382, 18.319], [9.893, 5.112, 22.348], [8.147, 6.52, 21.859], [4.808, 1.558, 19.801], [4.662, 3.279, 18.634], [6.289, 5.302, 20.13], [8.144, 3.994, 22.054], [8.147, 9.243, 22.049], [1.112, 8.301, 18.079], [2.894, 6.481, 23.818], [9.952, 0.206, 16.423], [2.889, 1.227, 23.802], [1.142, 3.996, 22.059], [6.396, 6.478, 23.812], [2.823, 4.096, 18.682], [6.229, 9.934, 16.207], [4.639, 3.991, 22.049], [8.142, 2.523, 23.441], [9.891, 3.671, 23.874], [1.166, 1.513, 19.84], [1.081, 0.233, 18.238], [1.139, 6.523, 21.864], [8.666, 8.094, 16.732], [4.922, 10.433, 18.311], [6.215, 1.742, 17.402], [2.285, 7.635, 14.939], [4.632, 8.373, 14.344], [9.958, 2.124, 14.516], [10.277, 3.616, 16.315], [9.892, 4.533, 13.912], [5.792, 0.327, 12.022], [2.528, 10.226, 13.944], [4.266, 6.25, 15.473], [4.395, 5.177, 16.607], [3.03, 0.825, 14.942], [2.707, 0.349, 16.399], [1.094, 8.801, 13.604], [8.443, 6.487, 14.715], [6.152, 10.142, 14.041], [7.659, 10.374, 18.203], [8.786, 7.942, 15.234], [6.288, 0.217, 17.501], [4.492, 1.071, 14.642], [9.993, 2.661, 20.095], [8.47, 2.651, 18.164], [4.196, 5.874, 17.995], [7.994, 8.822, 14.313], [3.759, 7.765, 15.401], [9.391, 3.526, 15.054]]}, "run_times": ["melt and quench of 2 cells with the learned potential PET-MAD, 64 runs (171 atoms): 2,550 to 6,141 s each on 4 vCPUs (AMD EPYC, Intel Xeon).", "r²SCAN relaxation, 126 runs (171 atoms): 370 to 3,231 s each on 16 vCPUs (AMD EPYC, Intel Xeon).", "HSE06 single point, 4 runs (171 atoms): 713 to 1,000 s each on 16 vCPUs (AMD EPYC)."]}